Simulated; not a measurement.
{"formula": "C12H10B2N2O2", "space_group": "P2_1/c", "property": "spin–orbit splittings at the band edges", "method": {"name": "r²SCAN with spin–orbit coupling", "program": "dft", "known_error": "In our tests on 11 semiconductors with no atom heavier than tellurium, r²SCAN's split-off energies were typically 5% under the measured ones (in Carrier and Wei, arXiv:cond-mat/0403409), while its gaps are usually too narrow, and its spin splittings have had only one test against measurement (Sakano et al., arXiv:1205.3005)."}, "notes": ["The bands, and so the gap, were made self-consistent with spin–orbit coupling, with no atom moved.", "The crystal has an inversion, which with time reversal keeps every level twofold, so no band's spins are split.", "Coordinates of k are in the reciprocal axes of the conventional cell.", "The remaining notes are on the crystal's structure and ground state.", "In a crystal of molecules, the gap in r²SCAN+rVV10 was typically 35 to 45% narrower than by G₀W₀ in our tests."], "structure": {"cell": {"a": 9.035, "b": 6.368, "c": 10.691, "beta": 119.92}, "sites": [["C", "4e", 0.1211, 0.1903, 0.4252], ["C", "4e", 0.139, 0.2218, 0.3043], ["C", "4e", 0.1969, 0.0186, 0.5166], ["C", "4e", 0.2328, 0.0827, 0.2698], ["C", "4e", 0.2874, 0.6188, 0.9806], ["C", "4e", 0.3061, 0.5893, 0.8594], ["H", "4e", 0.0459, 0.1993, 0.9475], ["H", "4e", 0.0777, 0.1432, 0.7361], ["H", "4e", 0.1837, 0.5079, 0.1106], ["H", "4e", 0.248, 0.1066, 0.1764], ["H", "4e", 0.434, 0.7363, 0.277], ["B", "4e", 0.4443, 0.6117, 0.4754], ["O", "4e", 0.37, 0.7017, 0.5522], ["N", "4e", 0.4027, 0.7446, 0.3553]], "relaxed_in": "r²SCAN+rVV10", "starting_structure": "a measured one from the Crystallography Open Database"}, "values": {"r²SCAN_gap_without_the_coupling_eV": 3.38, "r²SCAN_gap_with_the_coupling_eV": 3.38, "valence_top_at": "near k = (0.33, 0, −0.67)", "conduction_bottom_at": "zone-boundary point k = (0.5, 0, 0)", "valence_spin_splitting_meV": 0, "valence_spin_splitting_coefficient_α_eV_Å": 0, "conduction_spin_splitting_meV": 0, "conduction_spin_splitting_coefficient_α_eV_Å": 0}, "ground_state": {"method": "r²SCAN+rVV10", "program": "dft", "energy_above_hull_meV_per_atom": 258, "magnetic_order": "none"}, "notes_on_the_results": {"notes": ["Without the coupling, neither edge is a threefold level that lies clear of the other bands, so no split-off energy is given."]}, "run_times": {"this_property": ["r²SCAN single point, 2 runs (56 atoms): 11 s (24 k-points) and 25 s (72 k-points) on 16 vCPUs (Intel Xeon).", "r²SCAN single point with band energies, 2 runs (56 atoms, 24 k-points): 16 s (bands at 15 k-points) and 21 s (bands at 54 k-points) on 16 vCPUs (Intel Xeon).", "r²SCAN+SOC single point with band energies (56 atoms, 24 k-points, with a search for the band edges over many further k-points): 50 s on 16 vCPUs (Intel Xeon).", "Together these used 33 vCPU-minutes."]}}